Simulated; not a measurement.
{"formula": "Ti3Pt2Ga3", "space_group": "P-62m", "property": "orbital make-up of the electronic states", "method": {"name": "r²SCAN, with Löwdin's projections of the states", "program": "our DFT code", "known_error": "In our tests on 61 crystals, our DFT code and VASP agreed within 0.05 eV on a centre and 1 point on a share nine times in ten, but another choice of orbitals often changes a share by 10 to 60% of itself, and typically moves a centre by 0.1 eV, or by 0.3 for an early metal's d and 0.7 for a metal's p."}, "notes": ["Our DFT code projects the states on free atoms' orbitals, made orthogonal by Löwdin's method, and our own script averages over energy, so counts and shares are approximate.", "A shell's centre is the mean energy of the middle 80% of its filled states, over all its element's atoms, and its marks are the means around their 10% and 90% points. Its count includes its share of the bonds, so a formally empty shell has one too.", "Energies are from the Fermi level, and states are counted down to −12 eV, or −17 for Ti 3d, Ga 4s and Ga 4p. A shell may have gaps between its marks, so its centre is a mean and needn't be a level. Weight in a distant band can pull a mark far out, and the centre too.", "Densities of states are of both spins, and are converged to about 5%, except beside narrow peaks and in dips. Those at the Fermi level are averaged over about 0.1 eV, so beside a steep edge they take in its tail.", "The rest of the states lies in shells that aren't named, such as most elements' outer s, or in no orbital, as between the atoms. Most metals' empty p shells aren't projected on, so their neighbours' counts and shares take in part of that weight.", "These states are calculated without spin–orbit coupling, which would split Pt 5d.", "The remaining notes are on the crystal's structure and ground state.", "r²SCAN can give a metal moments that are too large, or that the real one lacks, and can choose the wrong order."], "caution": "The crystal's structure or ground state is in some doubt; see the notes after the results.", "values": {"filled_shells": {"Ti 3d": {"electrons_per_atom": 2.9, "centre_eV": -2.21, "lower_mark_eV": -5.6, "upper_mark_eV": -0.4}, "Pt 5d": {"electrons_per_atom": 8.8, "centre_eV": -4.42, "lower_mark_eV": -5.8, "upper_mark_eV": -2.7}, "Ga 4s": {"electrons_per_atom": 1.2, "centre_eV": -6.57, "lower_mark_eV": -9.4, "upper_mark_eV": -2.5}, "Ga 4p": {"electrons_per_atom": 2.3, "centre_eV": -3.33, "lower_mark_eV": -7.6, "upper_mark_eV": -0.8}}, "states_at_the_fermi_level_per_eV_per_atom": 0.4, "mean_states_per_eV_per_atom_in_ranges_from_the_fermi_level": {"−1.5 to 0 eV": 0.59, "−0.3 to 0 eV": 0.36, "0 to 0.3 eV": 0.61, "0 to 1.5 eV": 0.83}, "shares_at_the_fermi_level_percent": {"Ti 3d": 61, "Ga 4p": 15, "Pt 5d": 14, "Ga 4s": 4, "the rest": 7}, "states_at_the_fermi_level_per_eV_per_atom_of_its_element": {"Ti 3d": 0.64, "Pt 5d": 0.23, "Ga 4s": 0.037, "Ga 4p": 0.16}}, "structure": {"cell": {"a": 7.159, "c": 2.885}, "sites": [["Ti", "3f", 0.3813, 0, 0], ["Pt", "2d", "1/3", "2/3", 0.5], ["Ga", "3g", 0.7642, 0, 0.5]], "relaxed_in": "r²SCAN", "starting_structure": "a calculated one from the Alexandria database"}, "ground_state": {"method": "r²SCAN", "program": "our DFT code", "energy_above_hull_meV_per_atom": 84, "magnetic_order": "ferrimagnetic", "kind_of_order_is_decided_in_this_method": false}, "notes_on_the_results": {"notes": ["Within 1.5 eV of the Fermi level the density of states, per eV and atom and averaged over about 0.1 eV, is highest (1.42) at the upper end of that range. Within 1.5 eV of the Fermi level it is lowest (0.33) at −0.15 eV.", "The remaining notes are on the crystal's structure and ground state.", "The magnetic order is undecided, since most of the net moment is that of Ti spins, alone or in chains or layers, on which the other spins' couplings largely cancel, and no order was obtained that differs only in that these alternate.", "In its magnetic order, a distortion shifts atoms by up to 0.01 Å, which is averaged out in the structure that is given."]}, "run_times": {"this_property": ["Our DFT code, r²SCAN single point with density of states (8 atoms, 432 k-points, 2,783-point k-mesh for the density of states, spin-polarised): 82 s on 16 vCPUs (AMD EPYC)."]}}